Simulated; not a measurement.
{"formula": "Fe4Ni3Pt4", "space_group": "Immm", "property": "orbital make-up of the electronic states", "method": {"name": "r²SCAN, with Löwdin's projections of the states", "program": "our DFT code", "known_error": "In our tests on 61 crystals, our DFT code and VASP agreed within 0.05 eV on a centre and 1 point on a share nine times in ten, but another choice of orbitals often changes a share by 10 to 60% of itself, and typically moves a centre by 0.1 eV, or by 0.3 for an early metal's d and 0.7 for a metal's p."}, "notes": ["Our DFT code projects the states on free atoms' orbitals, made orthogonal by Löwdin's method, and our own script averages over energy, so counts and shares are approximate.", "A shell's centre is the mean energy of the middle 80% of its filled states, over all its element's atoms, and its marks are the means around their 10% and 90% points. Its count includes its share of the bonds, so a formally empty shell has one too.", "Energies are from the Fermi level, and states are counted down to −12 eV. A shell may have gaps between its marks, so its centre is a mean and needn't be a level. Weight in a distant band can pull a mark far out, and the centre too.", "Densities of states are of both spins, and are converged to about 5%, except beside narrow peaks and in dips. Those at the Fermi level are averaged over about 0.1 eV, so beside a steep edge they take in its tail.", "The rest of the states lies in shells that aren't named, such as most elements' outer s, or in no orbital, as between the atoms. Most metals' empty p shells aren't projected on, so their neighbours' counts and shares take in part of that weight.", "These states are calculated without spin–orbit coupling, which would split Pt 5d.", "The remaining notes are on the crystal's structure and ground state.", "r²SCAN puts the magnetic metals Cr, Fe and Co too low in energy beside many of their compounds, so one that has been made can seem unstable, most of all where that element is among its competing phases.", "r²SCAN can give a metal moments that are too large, or that the real one lacks, and can choose the wrong order."], "structure": {"cell": {"a": 2.72, "b": 3.531, "c": 29.827}, "sites": [["Fe", "4i", 0, 0, 0.093], ["Fe", "4i", 0, 0, 0.2738], ["Ni", "2a", 0, 0, 0], ["Ni", "4i", 0, 0, 0.3663], ["Pt", "4i", 0, 0, 0.1811], ["Pt", "4i", 0, 0, 0.4538]], "relaxed_in": "r²SCAN", "starting_structure": "a calculated one from the Alexandria database"}, "values": {"filled_shells": {"Fe 3d": {"electrons_per_atom": 6.5, "centre_eV": -3.35, "lower_mark_eV": -5.5, "upper_mark_eV": -1.0}, "Ni 3d": {"electrons_per_atom": 8.8, "centre_eV": -1.99, "lower_mark_eV": -4.3, "upper_mark_eV": -0.7}, "Pt 5d": {"electrons_per_atom": 9.0, "centre_eV": -3.88, "lower_mark_eV": -6.0, "upper_mark_eV": -1.2}}, "states_at_the_fermi_level_per_eV_per_atom": 0.66, "mean_states_per_eV_per_atom_in_ranges_from_the_fermi_level": {"−1.5 to 0 eV": 1.26, "−0.3 to 0 eV": 0.7, "0 to 0.3 eV": 0.69, "0 to 1.5 eV": 0.8}, "shares_at_the_fermi_level_percent": {"Ni 3d": 36, "Fe 3d": 32, "Pt 5d": 16, "the rest": 15}, "states_at_the_fermi_level_per_eV_per_atom_of_its_element": {"Fe 3d": 0.58, "Ni 3d": 0.86, "Pt 5d": 0.3}}, "ground_state": {"method": "r²SCAN", "program": "our DFT code", "energy_above_hull_meV_per_atom": 67, "magnetic_order": "ferromagnetic"}, "notes_on_the_results": {"notes": ["Within 1.5 eV of the Fermi level the density of states, per eV and atom and averaged over about 0.1 eV, is highest (1.99) at −1.05 eV. Within 1.5 eV of the Fermi level it is lowest (0.65) at −0.05 eV."]}, "run_times": {"this_property": ["Our DFT code, r²SCAN single point with density of states (11 atoms, 13×13×13 k-mesh, 24×24×24 k-mesh for the density of states, spin-polarised): 6.0 min on 16 vCPUs (AMD EPYC)."]}}